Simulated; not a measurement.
{"formula": "C30H22F10N2O4", "space_group": "P-1", "property": "orbital make-up of the electronic states", "method": {"name": "r²SCAN+rVV10, with Löwdin's projections of the states", "program": "our DFT code", "known_error": "In our tests on 61 crystals, our DFT code and VASP agreed within 0.05 eV on a centre and 1 point on a share nine times in ten, but another choice of orbitals often changes a share by 10 to 60% of itself, and typically moves a centre by 0.1 eV, or by 0.3 for an early metal's d and 0.7 for a metal's p."}, "notes": ["Our DFT code projects the states on free atoms' orbitals, made orthogonal by Löwdin's method, and our own script averages over energy, so counts and shares are approximate.", "A shell's centre is the mean energy of the middle 80% of its filled states, over all its element's atoms, and its marks are the means around their 10% and 90% points. Its count includes its share of the bonds, so a formally empty shell has one too.", "Energies are from the valence-band top, and states are counted down to −12 eV. A shell may have gaps between its marks, so its centre is a mean and needn't be a level. Weight in a distant band can pull a mark far out, and the centre too.", "The shares of the highest filled and the lowest empty state are means over any states that are degenerate with them. Those within 0.3 eV can differ, since a flatter band nearby can outweigh that state.", "The rest of the states lies in shells that aren't named, such as most elements' outer s, or in no orbital, as between the atoms.", "The remaining notes are on the crystal's structure and ground state.", "In a crystal of molecules, the gap in r²SCAN+rVV10 was typically 35 to 45% narrower than by G₀W₀ in our tests."], "caution": "Some of these results are doubtful; see the notes after them.", "structure": {"cell": {"a": 6.904, "b": 7.102, "c": 13.941, "alpha": 92.09, "beta": 105.03, "gamma": 90.39}, "sites": [["C", "2i", 0.0243, 0.0131, 0.0566], ["C", "2i", 0.1574, 0.1549, 0.2694], ["C", "2i", 0.1723, 0.2559, 0.1877], ["C", "2i", 0.2116, 0.4882, 0.7586], ["C", "2i", 0.1996, 0.1327, 0.4525], ["C", "2i", 0.2167, 0.24, 0.3643], ["C", "2i", 0.2372, 0.6123, 0.6884], ["C", "2i", 0.247, 0.4411, 0.2], ["C", "2i", 0.2575, 0.5405, 0.8594], ["C", "2i", 0.2908, 0.4244, 0.3759], ["C", "2i", 0.3076, 0.5262, 0.2945], ["C", "2i", 0.3115, 0.7929, 0.7176], ["C", "2i", 0.3327, 0.7226, 0.8873], ["C", "2i", 0.3595, 0.8476, 0.8175], ["C", "2i", 0.3917, 0.723, 0.3098], ["H", "2i", 0.0963, 0.0133, 0.259], ["H", "2i", 0.0972, 0.0118, 0.4304], ["H", "2i", 0.1306, 0.2666, 0.0364], ["H", "2i", 0.1566, 0.3086, 0.8987], ["H", "2i", 0.1467, 0.2223, 0.5054], ["H", "2i", 0.2571, 0.5182, 0.1355], ["H", "2i", 0.3298, 0.8037, 0.3628], ["H", "2i", 0.3336, 0.4921, 0.4496], ["H", "2i", 0.3606, 0.7967, 0.2406], ["H", "2i", 0.3457, 0.0797, 0.4922], ["H", "2i", 0.4458, 0.2766, 0.6593], ["O", "2i", 0.0156, 0.11, 0.891], ["O", "2i", 0.2265, 0.4266, 0.9287], ["N", "2i", 0.1116, 0.1805, 0.0897], ["F", "2i", 0.1364, 0.3148, 0.7292], ["F", "2i", 0.1885, 0.5586, 0.5923], ["F", "2i", 0.3337, 0.9133, 0.6498], ["F", "2i", 0.3724, 0.7806, 0.9829], ["F", "2i", 0.4303, 1.0212, 0.8467]], "relaxed_in": "r²SCAN+rVV10", "starting_structure": "a measured one from the Crystallography Open Database"}, "values": {"filled_shells": {"C 2p": {"electrons_per_atom": 2.6, "centre_eV": -5.01, "lower_mark_eV": -9.7, "upper_mark_eV": -0.6}, "H 1s": {"electrons_per_atom": 0.6, "centre_eV": -5.22, "lower_mark_eV": -9.6, "upper_mark_eV": -2.8}, "O 2p": {"electrons_per_atom": 4.7, "centre_eV": -4.51, "lower_mark_eV": -9.0, "upper_mark_eV": -1.0}, "N 2p": {"electrons_per_atom": 3.5, "centre_eV": -6.27, "lower_mark_eV": -10.4, "upper_mark_eV": -1.4}, "F 2p": {"electrons_per_atom": 5.2, "centre_eV": -6.35, "lower_mark_eV": -9.5, "upper_mark_eV": -3.6}}, "shares_within_0.3_eV_of_the_valence_band_top_percent": {"C 2p": 75, "O 2p": 11, "F 2p": 7, "N 2p": 5, "H 1s": 1, "the rest": 1}, "shares_within_0.3_eV_of_the_conduction_band_bottom_percent": {"C 2p": 58, "O 2p": 24, "N 2p": 14, "the rest": 4}, "shares_of_the_highest_filled_state_percent": {"C 2p": 74, "O 2p": 12, "F 2p": 10, "N 2p": 2, "H 1s": 1, "the rest": 1}, "shares_of_the_lowest_empty_state_percent": {"C 2p": 58, "O 2p": 24, "N 2p": 13, "the rest": 4}}, "ground_state": {"method": "r²SCAN+rVV10", "program": "our DFT code", "energy_above_hull_meV_per_atom": 320, "magnetic_order": "none"}, "notes_on_the_results": {"notes": ["What a shell has below the lowest energy that is counted, as in the 2s bands of N, O and F, is left out, so its count can be short. That limit may run through a band here, so the marks and centres of N 2p may depend on it.", "The remaining notes are on the crystal's structure and ground state.", "Its volume ends 7% smaller than in the measured structure from which it began. The calculation leaves out thermal and zero-point expansion."]}, "run_times": {"this_property": ["Our DFT code, r²SCAN+rVV10 single point with density of states (68 atoms, 48 k-points, 360-point k-mesh for the density of states): 5.7 min on 16 vCPUs (Intel Xeon)."]}}